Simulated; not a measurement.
{"formula": "LiCl", "space_group": "Fm-3m", "property": "the optical frequencies, with the atoms that move in each", "method": {"name": "lattice dynamics at Γ, starting from the crystal as relaxed in PBE0", "program": "our DFT code", "run_in": "PBE0", "as_run": ["Our DFT code calculated the vibrations at Γ by perturbation theory in PBE0, for the relaxed crystal."], "in_general": "The harmonic frequencies at the zone centre of the primitive cell are calculated in the ground state's own method and magnetic order, for a metal or an insulator. They leave out the longitudinal shift, anharmonicity and the rest of the zone, so they can't show that a crystal is stable. Against 15 or more crystals' measurements, r²SCAN's and HSE06's highest frequency was typically 2 or 3% off, more if soft. Our DFT code gives the force constants, or VASP the forces on displaced atoms, from which our own scripts take them. The scripts impose the crystal's symmetry and the acoustic sum rule, and find the modes."}, "notes": ["Our DFT code calculated the vibrations at Γ by perturbation theory in PBE0, for the relaxed crystal."], "structure": {"cell": {"a": 5.113}, "sites": [["Li", "4a", 0, 0, 0], ["Cl", "4b", 0.5, 0.5, 0.5]], "relaxed_in": "PBE0", "starting_structure": "a measured one from the Crystallography Open Database"}, "values": {"lowest_optical_vibration_at_Γ_in_cm⁻¹": 177, "highest_vibration_at_Γ_without_the_longitudinal_shift_in_cm⁻¹": 177}, "notes_on_the_results": {"notes": ["Optical vibrations at Γ in cm⁻¹: 177 (×3). Its kinetic energy is 84% Li and 16% Cl. In a polar crystal these are the transverse frequencies.", "Each element's frequency in cm⁻¹, if one of its atoms moved in every primitive cell, all in step, with the other atoms held, as a root mean square over sites and directions: Li 162 and Cl 72. That leaves out the forces between an atom and its own copies, the nearest 3.6 Å away, so an atom that moved alone could be far faster. The root mean square of all the frequencies at Γ, with the three acoustic ones as zero, is 125 cm⁻¹."]}, "run_times": {"this_calculation": ["Our DFT code, PBE0 DFPT Γ-point phonons with their ground state (2 atoms, 7×7×7 k-mesh): 13 s on 16 vCPUs (Intel Xeon)."]}}